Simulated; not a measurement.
{"formula": "KSbH2Br8", "space_group": "P-1", "property": "effective masses", "method": {"name": "r²SCAN+rVV10 without spin–orbit coupling or phonons, as the bare bands' conductivity masses, averaged over each edge's carriers at 300 K", "program": "The DFT code and BoltzTraP2 26.3.1", "known_error": "We have no test on bands as narrow as its holes', whose masses depend strongly on the functional, and whose real carriers often hop as small polarons, while in our tests the electrons' masses of 12 semiconductors were 8% off HSE06's."}, "notes": ["A carrier's mass is the harmonic mean over directions.", "The distance to the next band is the least at one k-point, among the states within 0.1 eV of the edge.", "Coordinates of k are in the reciprocal axes of the conventional cell.", "The remaining notes are on the crystal's structure and ground state.", "The gap of a halide in r²SCAN+rVV10 is typically 25 to 35% too narrow, by our tests."], "caution": "The crystal's structure or ground state is in some doubt; see the notes after the results.", "structure": {"cell": {"a": 6.719, "b": 6.806, "c": 8.98, "alpha": 116.05, "beta": 94.42, "gamma": 98.92}, "sites": [["K", "1a", 0, 0, 0], ["Sb", "1b", 0, 0, 0.5], ["H", "2i", 0.4573, 0.5142, 0.7789], ["Br", "2i", 0.0429, 0.6902, 0.2113], ["Br", "2i", 0.1786, 0.8091, 0.6469], ["Br", "2i", 0.3486, 0.2282, 0.5078], ["Br", "2i", 0.513, 0.7219, 0.9342]], "relaxed_in": "r²SCAN+rVV10", "starting_structure": "a calculated one from the Alexandria database"}, "values": {"electron_mass_mₑ": 1.1, "electron_masses_by_direction_mₑ": {"at 3° from [011]": 0.59, "at 13° from [110]": 1.4, "at 8° from [1−11]": 2.5}, "electron_density_of_states_mass_mₑ": 1.1, "effective_density_of_conduction_states_at_300_K_per_cm3": 2.8e+19, "conduction_bottom_at": "Γ", "distance_to_the_next_conduction_band_eV": 3.8, "hole_mass_mₑ": 3.9, "hole_masses_by_direction_mₑ": {"at 8° from [1−11]": 2.5, "at 17° from [110]": 3.8, "at 4° from [011]": 10}, "hole_density_of_states_mass_mₑ": 6.2, "effective_density_of_valence_states_at_300_K_per_cm3": 3.9e+20, "valence_top_at": "near k = (−0.07, 0.02, 0.47)", "distance_to_the_next_valence_band_eV": 0.02}, "ground_state": {"method": "r²SCAN+rVV10", "program": "dft", "energy_above_hull_meV_per_atom": 19, "magnetic_order": "none"}, "notes_on_the_results": {"notes": ["The remaining notes are on the crystal's structure and ground state.", "The crystal's relaxation moved far from the starting structure."]}, "run_times": {"this_property": ["r²SCAN+rVV10 single point with band energies, 5 runs (12 atoms, 36 k-points): from 12 s (bands at 85 k-points) to 25 s (bands at 320 k-points) on 16 vCPUs (Intel Xeon), summing to 93 s.", "r²SCAN+rVV10 single point with band energies (12 atoms, 36 k-points, bands at 1 k-point): 13 s on 4 vCPUs (Intel Xeon).", "BoltzTraP2, band interpolation and Boltzmann transport (12 atoms, 6 bands, 620 irreducible k-points): 9 s on 4 vCPUs (Intel Xeon).", "Together these used 26 vCPU-minutes."]}}